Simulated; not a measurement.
{"formula": "SrZrO3", "space_group": "I4/mcm", "property": "effective masses", "method": {"name": "r²SCAN without spin–orbit coupling or phonons, as the bare bands' conductivity masses, averaged over each edge's carriers at 300 K", "program": "The DFT code and BoltzTraP2 26.3.1", "known_error": "In our tests against HSE06 with spin–orbit coupling, r²SCAN's mean masses were 8% off for the electrons of 12 semiconductors and 13% off for the holes of nine, which were mostly too light."}, "notes": ["A carrier's mass is the harmonic mean over directions.", "The distance to the next band is the least at one k-point, among the states within 0.1 eV of the edge.", "Coordinates of k are in the reciprocal axes of the conventional cell.", "The remaining notes are on the crystal's structure and ground state.", "A real form can lie above another if it is made at high pressure or temperature. DFT can also misrank two forms, as r²SCAN puts rutile above anatase, and hcp Co above bcc.", "The gap in r²SCAN is typically 20 to 30% too narrow, by our tests."], "structure": {"cell": {"a": 5.771, "c": 8.358}, "sites": [["Sr", "4b", 0, 0.5, 0.25], ["Zr", "4c", 0, 0, 0], ["O", "4a", 0, 0, 0.25], ["O", "8h", 0.192, 0.692, 0]], "relaxed_in": "r²SCAN", "starting_structure": "a calculated one from the Materials Project"}, "values": {"electron_mass_mₑ": 0.7, "electron_masses_by_direction_mₑ": {"in the ab plane": 0.89, "along c": 0.5}, "electron_density_of_states_mass_mₑ": 1.6, "effective_density_of_conduction_states_at_300_K_per_cm3": 5.1e+19, "conduction_bottom_at": "Γ", "distance_to_the_next_conduction_band_eV": 0.0, "hole_mass_mₑ": 2.6, "hole_masses_by_direction_mₑ": {"in the ab plane": 3.5, "along c": 1.7}, "hole_density_of_states_mass_mₑ": 8.0, "effective_density_of_valence_states_at_300_K_per_cm3": 5.7e+20, "valence_top_at": "zone-boundary point k = (0.5, 0.5, 0)", "distance_to_the_next_valence_band_eV": 0.0}, "ground_state": {"method": "r²SCAN", "program": "dft", "energy_above_hull_meV_per_atom": 10, "magnetic_order": "none"}, "notes_on_the_results": {"notes": ["Two bands meet at the conduction bottom.", "The remaining notes are on the crystal's structure and ground state.", "The crystal lies 10 meV per atom above another structure of this formula, a measured one (COD 1528398) in space group Pnma."]}, "run_times": {"this_property": ["r²SCAN single point with band energies, 3 runs (10 atoms, 75 k-points): from 6 s (bands at 40 k-points) to 13 s (bands at 136 k-points) on 4 vCPUs, summing to 25 s.", "r²SCAN single point with band energies, 4 runs (10 atoms, 75 k-points): from 6 s (bands at 232 k-points) to 9 s (bands at 250 k-points) on 16 vCPUs, summing to 29 s.", "BoltzTraP2, band interpolation and Boltzmann transport (10 atoms, 9 bands, 630 irreducible k-points): 28 s on 4 vCPUs (AMD EPYC).", "Together these used 11 vCPU-minutes."]}}